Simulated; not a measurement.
{"formula": "Cs2AgSbCl6", "space_group": "Fm-3m", "property": "the gap and the moments in a hybrid functional", "method": {"name": "a hybrid functional, starting from the crystal as relaxed in r²SCAN+rVV10", "program": "dft", "settings": {"hybrid": "B3LYP"}, "run_in": "B3LYP", "as_run": ["The DFT code calculated the crystal as relaxed in r²SCAN+rVV10, with no atom moved, in B3LYP, which has 20% exact exchange at every range, with parameters fitted to molecules."], "in_general": "Bands and any moments are made self-consistent in the hybrid from the ground state's magnetic order, with atoms held and without spin–orbit coupling. The less a crystal screens, the more exact exchange it needs. In our tests against 125 nonmagnetic solids' measured gaps, HSE06 was mostly nearer where PBE0 gave under 5 eV, which averaged 0.5 too wide. PBE0 was nearer above. Beyond 6.5 eV both fell short. The DFT code gives the levels and the moments, and our own scripts find the band edges among them."}, "notes": ["The DFT code calculated the crystal as relaxed in r²SCAN+rVV10, with no atom moved, in B3LYP, which has 20% exact exchange at every range, with parameters fitted to molecules."], "structure": {"cell": {"a": 10.616}, "sites": [["Cs", "8c", 0.25, 0.25, 0.25], ["Ag", "4a", 0, 0, 0], ["Sb", "4b", 0.5, 0.5, 0.5], ["Cl", "24e", 0.2512, 0, 0]], "relaxed_in": "r²SCAN+rVV10", "starting_structure": "a measured one from the Crystallography Open Database"}, "values": {"band_gap_by_B3LYP_in_eV": 2.52}, "notes_on_the_results": {"notes": ["Band gap (B3LYP): 2.52 eV, indirect, from X to L. The least direct gap is 3.66 eV, at a point near k = (0.78, 0.44, 0.22). r²SCAN+rVV10's own gap is 1.56 eV, and its least direct gap is 2.65 eV. Here k is in the reciprocal axes of the conventional cell."]}, "run_times": {"this_calculation": ["B3LYP single point with band energies (10 atoms, 3×3×3 k-mesh, bands at 4 k-points): 17 s on 16 vCPUs (Intel Xeon)."]}}